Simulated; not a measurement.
{"formula": "Pb2CoTeO6", "space_group": "P-1", "property": "band gap and magnetic moments under pressure", "method": {"name": "r²SCAN+U (U = 2.3 eV on Co), from cells of slightly less and more volume with the shape and atoms relaxed, at 0 K", "program": "dft", "known_error": "In our tests of r²SCAN on nine mostly stiff crystals without moments, the gap's dE/d ln V was on average 1.0 eV from the measured one and its dE/dP 7 meV per GPa, though a soft crystal's error per GPa can be many times that, and those tests say nothing of a magnet's slopes."}, "notes": ["The slopes leave out spin–orbit coupling, which can change them.", "The remaining notes are on the crystal's structure and ground state.", "In our tests on oxides, the gap in r²SCAN with a U missed measured ones by 0.5 eV on average, and was about as often too wide as too narrow.", "r²SCAN+U can choose the wrong magnetic order, or give one to a crystal that really has none.", "With a U, an order of the d orbitals can distort a crystal far more than it really does."], "values": {"gap_slope_with_pressure_meV_per_GPa": null, "gap_slope_with_log_volume_eV": null, "least_direct_gap_slope_with_log_volume_eV": null, "log_moment_slope_with_log_volume": null, "hydrostatic_bulk_modulus_GPa": null}, "structure": {"cell": {"a": 5.638, "b": 5.659, "c": 5.66, "alpha": 60.42, "beta": 60.98, "gamma": 60.25}, "sites": [["Pb", "2i", 0.2463, 0.2514, 0.2583], ["Co", "1a", 0, 0, 0], ["Te", "1h", 0.5, 0.5, 0.5], ["O", "2i", 0.2222, 0.3011, 0.714], ["O", "2i", 0.2459, 0.7816, 0.6952], ["O", "2i", 0.3157, 0.7347, 0.2068]], "relaxed_in": "r²SCAN+U (U = 2.3 eV on Co)", "starting_structure": "a calculated one from the Materials Project"}, "ground_state": {"method": "r²SCAN+U", "program": "dft", "energy_above_hull_meV_per_atom": 27, "band_gap_eV": 2.57, "band_gap_with_spin_orbit_eV": 2.57, "magnetic_order": "antiferromagnetic"}, "notes_on_the_results": {"notes": ["Under pressure the cell shears or folds, by up to 8.9%, so no slope is given.", "The remaining notes are on the crystal's structure and ground state.", "The crystal's relaxation began in space group C2/m with 10 atoms in the primitive cell, and didn't keep that symmetry."]}, "run_times": {"this_property": ["r²SCAN+U relaxation in a fixed cell, 9 runs (20 atoms, 150 k-points, spin-polarised): from 32 s (1 step) to 6.7 min (5 steps) on 16 vCPUs, summing to 26 min."]}}